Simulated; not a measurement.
{"formula": "Hf3Co2Au", "space_group": "P4/mmm", "property": "orbital make-up of the electronic states", "method": {"name": "r²SCAN, with Löwdin's projections of the states", "program": "our DFT code", "known_error": "In our tests on 61 crystals, our DFT code and VASP agreed within 0.05 eV on a centre and 1 point on a share nine times in ten, but another choice of orbitals often changes a share by 10 to 60% of itself, and typically moves a centre by 0.1 eV, or by 0.3 for an early metal's d and 0.7 for a metal's p."}, "notes": ["Our DFT code projects the states on free atoms' orbitals, made orthogonal by Löwdin's method, and our own script averages over energy, so counts and shares are approximate.", "A shell's centre is the mean energy of the middle 80% of its filled states, over all its element's atoms, and its marks are the means around their 10% and 90% points. Its count includes its share of the bonds, so a formally empty shell has one too.", "Energies are from the Fermi level, and states are counted down to −12 eV, or −17 for Hf 5d. A shell may have gaps between its marks, so its centre is a mean and needn't be a level. Weight in a distant band can pull a mark far out, and the centre too.", "Densities of states are of both spins, and are converged to about 5%, except beside narrow peaks and in dips. Those at the Fermi level are averaged over about 0.1 eV, so beside a steep edge they take in its tail.", "The rest of the states lies in shells that aren't named, such as most elements' outer s, or in no orbital, as between the atoms. Most metals' empty p shells aren't projected on, so their neighbours' counts and shares take in part of that weight.", "These states are calculated without spin–orbit coupling, which would split Au 5d and Hf 5d.", "The remaining notes are on the crystal's structure and ground state.", "r²SCAN puts the magnetic metals Cr, Fe and Co too low in energy beside many of their compounds, so one that has been made can seem unstable, most of all where that element is among its competing phases.", "r²SCAN can give a metal moments that are too large, or that the real one lacks, and can choose the wrong order."], "caution": "The crystal's structure or ground state is in some doubt; see the notes after the results.", "values": {"filled_shells": {"Hf 5d": {"electrons_per_atom": 3.2, "centre_eV": -2.61, "lower_mark_eV": -5.5, "upper_mark_eV": -0.4}, "Co 3d": {"electrons_per_atom": 7.7, "centre_eV": -2.66, "lower_mark_eV": -4.0, "upper_mark_eV": -1.5}, "Au 5d": {"electrons_per_atom": 9.5, "centre_eV": -5.54, "lower_mark_eV": -6.5, "upper_mark_eV": -3.8}}, "states_at_the_fermi_level_per_eV_per_atom": 0.62, "mean_states_per_eV_per_atom_in_ranges_from_the_fermi_level": {"−1.5 to 0 eV": 0.57, "−0.3 to 0 eV": 0.57, "0 to 0.3 eV": 0.67, "0 to 1.5 eV": 0.88}, "shares_at_the_fermi_level_percent": {"Hf 5d": 69, "Co 3d": 13, "Au 5d": 4, "the rest": 14}, "states_at_the_fermi_level_per_eV_per_atom_of_its_element": {"Hf 5d": 0.85, "Co 3d": 0.24, "Au 5d": 0.16}}, "structure": {"cell": {"a": 3.188, "c": 10.085}, "sites": [["Hf", "1a", 0, 0, 0], ["Hf", "2g", 0, 0, 0.3127], ["Co", "2h", 0.5, 0.5, 0.1564], ["Au", "1d", 0.5, 0.5, 0.5]], "relaxed_in": "r²SCAN", "starting_structure": "a calculated one from the Alexandria database"}, "ground_state": {"method": "r²SCAN", "program": "our DFT code", "energy_above_hull_meV_per_atom": 59, "magnetic_order": "antiferromagnetic", "kind_of_order_is_decided_in_this_method": false}, "notes_on_the_results": {"notes": ["Within 1.5 eV of the Fermi level the density of states, per eV and atom and averaged over about 0.1 eV, is highest (1.27) at +1.40 eV. Within 1.5 eV of the Fermi level it is lowest (0.41) at −0.90 eV.", "The remaining notes are on the crystal's structure and ground state.", "The magnetic order is undecided, since the lowest states are too close to rank with confidence."]}, "run_times": {"this_property": ["Our DFT code, r²SCAN single point with density of states (12 atoms, 363 k-points, 1,764-point k-mesh for the density of states, spin-polarised): 41 s on 16 vCPUs (AMD EPYC)."]}}